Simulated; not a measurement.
{"title": "On α-AlF₃(01-12) with one added AlF₃ unit, one Al atom takes 2 dmae in exchange for the surface's halide", "sort": "ligand exchange", "process": "A model of a step in thermal atomic layer etching. Materials and reagents are varied systematically, so this pair needn't be a known or workable etch.", "surface": "α-AlF₃(01-12) with one added AlF₃ unit. The reacting atom is the added Al. It starts with 5 F as neighbours, of which 1 F is terminal.", "notation": "Each energy is that of its equation's right side less the left, so it's negative where energy is released. What isn't in square brackets is a gas. dmae is 2-dimethylaminoethoxide.", "series": [{"series": "On fluorides and fluorinated surfaces, a metal atom takes 2 dmae in exchange for the surface's halide", "what_changes": "the surface", "here": "α-AlF₃(01-12) with one added AlF₃ unit"}, {"series": "On surfaces of AlF₃, a metal atom takes 2 dmae in exchange for the surface's halide", "what_changes": "the face or the site", "here": "α-AlF₃(01-12) with one added AlF₃ unit"}, {"series": "On α-AlF₃(01-12) with one added AlF₃ unit, one Al atom takes 2 of an anionic ligand in exchange for the surface's halide", "what_changes": "the ligand", "here": "dmae"}, {"series": "On α-AlF₃(01-12) with one added AlF₃ unit, one Al atom takes one dmae after another", "what_changes": "their number", "here": 2}], "method": {"slab": "The slab was cut from the crystal, at r²SCAN+rVV10's lattice, as a stoichiometric and nonpolar one whose ending the learned potential PET-MAD chose. Both its sides were relaxed in r²SCAN+rVV10 before its lowest atoms were held. One formula unit was then put on top, in the lowest place that the potential found, as a model of a rough surface. For this record DFT relaxed all but the 56 held atoms of the slab's 196 (Al₄₉F₁₄₇), in a periodic cell of 13.87 by 13.87 Å at 88° (1.92 nm²) that is 32.5 Å high.", "dft": "Plane-wave PAW DFT in our DFT code, with a cutoff of 570 eV (around which the plane waves fade out), the Γ point alone, Gaussian smearing of 0.02 eV and a dipole correction. Each gas is one molecule in a box, at the same cutoff. Structures were converged on r²SCAN+rVV10's own forces, to 0.03 eV/Å unless a doubt says otherwise, by our optimiser, in which a learned potential only chooses the next point. Each energy is then a single point with a search for lower electronic states, magnetic ones included. The values in HSE06-D3(BJ), rev-vdW-DF2, RPBE and ωB97M-V are such single points on r²SCAN+rVV10's structures, and not those methods' own minima or saddles. RPBE has no dispersion term, so can put a state that dispersion binds, as it does a large adsorbed molecule, far too high. The values on a finer k-mesh are single points on the same structures.", "search": "Each changed surface was searched with the potential PET-MAD-S 1.6, learned from r²SCAN without spin, with D3(BJ) added, in 144 to 576 relaxations from random starts, short hot dynamics, ligands placed anew and hops of anions. Only forms in which every ligand is whole and bonded to the reacting atom, and no other metal atom has moved by over 1.6 Å, were counted. Those counts include a deeper search, from new starts and with more moves of anions, for the surface with 2 dmae on its Al atom and 2 F fewer and the surface without its Al atom and 3 F. The vacancy was also searched without the limit on moves, which gained 0.1 eV at most. More starts were then made from these states' forms and their relatives' (with other ligands, or more or fewer, on this slab or a like one), and most were first relaxed and ranked with a second learned potential. Such a start led DFT to the given form of [the surface with 1 dmae on its Al atom and 1 F fewer] and [the surface with 2 dmae on its Al atom and 2 F fewer]. This record's counts and times leave out that ranking, and the starts that weren't kept. Molecules' shapes and spins were searched with the learned potential OrbMol-v2. DFT relaxed the lowest one or few of each, and its own lowest is given. A lower form may exist.", "crystal": "The bulk crystal is AlF₃ in the space group R-3c, relaxed in r²SCAN+rVV10, with a 5×5×5 mesh of k-points."}, "known_errors": ["This sort missed our check against the temperatures at which chlorosilanes and TiCl₄ begin to etch fluoride powders, which tests only an order. Over 17 cases, the energy of an atom's whole removal from one flat face in r²SCAN+rVV10 put 28 of 38 like pairs (74%) in the measured order, where the mark was 75% and chance gives 50%. Those cases rest on seven slabs, and no other ligand or sort of surface was tested.", "A search with twice the effort and another seed led DFT to a form of one of the changed surfaces over 0.1 eV lower in 11 of 46 repeated cases (by up to 1.33 eV). Those repeats were made without any deeper search. On halides, slabs with 1.5 to 2.1 times the atoms changed 12 cases' energies by 0.076 eV on average (2.1% of their mean size), and by at most 0.22. VASP, on the same structures and where it found the same total moments, changed 26 cases' energies by 0.035 eV on average (1.3% of their mean size), and by at most 0.18. A finer k-mesh changed 24 cases' energies by 0.007 eV on average (0.2% of their mean size), and by at most 0.08.", "With two or more ligands on the atom, one search alone can miss a far lower form. ", "Molecules and crystals passed our check of the changes between like cases, against measured or tabulated enthalpies, which include the vibrations that these energies lack. r²SCAN+rVV10's mean errors, with their shares of the enthalpies' mean size, were 0.17 eV (5%) for 19 sublimations of halides, 0.10 eV (9%) for 13 gaseous dimers and adducts, 0.31 eV (33%) for 9 gas reactions that each exchange two to four F for Cl (half of it from InF₃ alone) and 0.33 eV (35%) for 4 reactions that form gaseous acetylacetonates. In the first two groups its values mostly lie above the enthalpies. On r²SCAN+rVV10's structures the four shares were 4, 8, 50 and 52% in HSE06-D3(BJ); 11, 10, 39 and 46% in rev-vdW-DF2; 43, 42, 41 and 53% in RPBE; 4, 5, 35 and 24% in ωB97M-V.", "Energies are electronic ones, extrapolated to no smearing, with no zero-point, thermal or entropy terms and no spin–orbit coupling. They hold for this slab and coverage, and the slab's size wasn't varied for this case.", "These are differences between minima. No barrier was calculated, nor any decomposition of the ligands, and each gas is the one written molecule, though some would condense or form larger ones."], "values": [{"quantity": "energy to take up the last ligand from its acid", "definition": "[the surface with 1 dmae on its Al atom and 1 F fewer] + Hdmae → [the surface with 2 dmae on its Al atom and 2 F fewer] + HF", "eV": {"r²SCAN+rVV10": -0.73, "HSE06-D3(BJ)": -0.6, "rev-vdW-DF2": -0.51, "ωB97M-V": -0.81, "r²SCAN+rVV10 on a finer k-mesh": -0.73}}, {"quantity": "energy for the atom to leave with its ligands", "definition": "[the surface with 2 dmae on its Al atom and 2 F fewer] → [the surface without its Al atom and 3 F] + AlF(dmae)₂", "eV": {"r²SCAN+rVV10": 4.32, "HSE06-D3(BJ)": 3.84, "rev-vdW-DF2": 3.45, "RPBE": 0.35, "ωB97M-V": 4.28, "r²SCAN+rVV10 on a finer k-mesh": 4.33}, "agreement": "The 4 methods with dispersion agree on the sign, and span 0.87 eV, or 20% of r²SCAN+rVV10's value. RPBE, without dispersion, has the same sign as r²SCAN+rVV10."}, {"quantity": "energy for the atom to leave as its plain halide", "definition": "[the starting surface] → [the surface without its Al atom and 3 F] + AlF₃", "eV": {"r²SCAN+rVV10": 3.51, "HSE06-D3(BJ)": 3.19, "rev-vdW-DF2": 2.85, "RPBE": 1.82, "ωB97M-V": 3.32, "r²SCAN+rVV10 on a finer k-mesh": 3.51}, "agreement": "The 4 methods with dispersion agree on the sign, and span 0.66 eV, or 19% of r²SCAN+rVV10's value. RPBE, without dispersion, has the same sign as r²SCAN+rVV10."}, {"quantity": "energy of the whole removal from this site", "definition": "[the starting surface] + 2 Hdmae → [the surface without its Al atom and 3 F] + AlF(dmae)₂ + 2 HF", "eV": {"r²SCAN+rVV10": 2.43, "HSE06-D3(BJ)": 2.2, "rev-vdW-DF2": 1.98, "RPBE": 1.66, "ωB97M-V": 2.23, "r²SCAN+rVV10 on a finer k-mesh": 2.43}, "agreement": "The 4 methods with dispersion agree on the sign, and span 0.45 eV, or 19% of r²SCAN+rVV10's value. RPBE, without dispersion, has the same sign as r²SCAN+rVV10."}, {"quantity": "energy of the whole removal from the bulk crystal", "definition": "[one Al atom's share of the bulk crystal] + 2 Hdmae → AlF(dmae)₂ + 2 HF", "eV": {"r²SCAN+rVV10": 2.35, "HSE06-D3(BJ)": 2.14, "rev-vdW-DF2": 1.96, "RPBE": 1.66, "ωB97M-V": 2.16}, "agreement": "The 4 methods with dispersion agree on the sign, and span 0.39 eV, or 17% of r²SCAN+rVV10's value. RPBE, without dispersion, has the same sign as r²SCAN+rVV10."}], "states": {"about": "All of these are r²SCAN+rVV10's, unless a key names another method. An atom's number is its place in the cell, and a bonded neighbour is any atom within about 1.3 times the sum of the covalent radii. A slab's gap and edges are those of the whole thin slab at its k-points, surface states and underside included, so they aren't the material's own. Where a molecule has no bound empty level, its LUMO is a state of its box. The dipole is the whole cell's, and is positive where its positive end is on top. Numbers differ from state to state. Positions are those of the reacting atom, its ligands and their bonded neighbours, or of the atoms around a vacancy, with the vacuum along +z.", "each": [{"state": "the starting surface", "formula": "Al₄₉F₁₄₇", "bonded_neighbours_Å": {"Al193": "F195 1.63, F181 1.83, F196 1.84, F194 1.84, F183 1.85"}, "bonds_that_tie_it_to_the_surface_Å": {"Al193": [1.83, 1.84, 1.84, 1.85]}, "bader_charges_e": {"Al193": 2.64}, "gap_eV": {"r²SCAN+rVV10": 6.67, "HSE06-D3(BJ)": 8.11}, "band_edges_from_the_vacuum_eV": {"r²SCAN+rVV10": {"highest_filled": -9.94, "lowest_empty": -3.27}, "HSE06-D3(BJ)": {"highest_filled": -11.13, "lowest_empty": -3.02}}, "dipole_e_Å": 0.18, "positions_Å": "F181 3.50 0.83 16.38; F183 1.04 3.36 16.57; Al193 2.30 2.06 16.99; F194 1.07 0.82 16.41; F195 2.34 2.02 18.61; F196 3.59 3.25 16.41"}, {"state": "the surface with 1 dmae on its Al atom and 1 F fewer", "formula": "Al₄₉C₄H₁₀NOF₁₄₆", "other_starts_relaxed_by_dft_lie_higher_by_eV": [0.08, 0.46, 0.92, 1.13], "bonded_neighbours_Å": {"Al192": "F194 1.64, F181 1.84, F195 1.86, F193 1.88, O196 1.89"}, "bonds_that_tie_it_to_the_surface_Å": {"Al192": [1.84, 1.86, 1.88]}, "ligands'_bonds_to_metal_atoms_Å": ["dmae: O196–Al45 1.83, O196–Al192 1.89, N199–Al16 2.11"], "rise_from_its_starting_place_Å": -0.1, "bader_charges_e": {"Al192": 2.63, "O196": -1.43, "N199": -1.16, "sum over the ligands": -0.76}, "gap_eV": {"r²SCAN+rVV10": 6.33, "HSE06-D3(BJ)": 7.36}, "dipole_e_Å": 1.16}, {"state": "the surface with 2 dmae on its Al atom and 2 F fewer", "formula": "Al₄₉C₈H₂₀N₂O₂F₁₄₅", "other_starts_relaxed_by_dft_lie_higher_by_eV": [0.25, 0.25, 0.25, 0.48, 0.74, 0.75, 0.79], "bonded_neighbours_Å": {"Al191": "F193 1.66, F192 1.84, F194 1.89, O195 1.91, O211 1.92"}, "bonds_that_tie_it_to_the_surface_Å": {"Al191": [1.84, 1.89]}, "ligands'_bonds_to_metal_atoms_Å": ["dmae: O195–Al35 1.85, O195–Al191 1.91, N198–Al17 2.13", "dmae: O211–Al45 1.83, O211–Al191 1.92, N214–Al44 2.13"], "rise_from_its_starting_place_Å": -0.07, "bader_charges_e": {"Al191": 2.62, "O195": -1.4, "N198": -1.15, "O211": -1.43, "N214": -1.15, "sum over the ligands": -1.55}, "gap_eV": {"r²SCAN+rVV10": 6.31, "HSE06-D3(BJ)": 7.38}, "band_edges_from_the_vacuum_eV": {"r²SCAN+rVV10": {"highest_filled": -7.9, "lowest_empty": -1.59}, "HSE06-D3(BJ)": {"highest_filled": -8.69, "lowest_empty": -1.31}}, "dipole_e_Å": 1.97, "positions_Å": "Al17 7.37 0.38 14.86; Al35 3.93 0.35 14.74; Al44 0.64 7.29 14.92; Al45 0.55 3.77 14.85; Al191 2.37 2.15 16.91; F192 1.17 0.84 16.42; F193 2.42 2.20 18.57; F194 3.69 3.39 16.38; O195 3.73 0.88 16.50; C196 4.97 1.21 17.24; C197 5.94 0.05 17.51; N198 7.34 0.30 16.99; C199 7.85 1.55 17.63; C200 8.23 -0.76 17.53; H201 5.48 2.00 16.69; H202 4.64 1.64 18.18; H203 6.04 -0.07 18.59; H204 5.59 -0.90 17.11; H205 7.87 1.40 18.71; H206 7.24 2.42 17.40; H207 8.86 1.73 17.28; H208 9.25 -0.52 17.26; H209 7.93 -1.74 17.17; H210 8.15 -0.76 18.62; O211 1.08 3.54 16.59; C212 0.76 4.49 17.63; C213 1.50 5.84 17.55; N214 0.76 7.06 17.03; C215 -0.59 7.11 17.67; C216 1.48 8.24 17.60; H217 1.05 4.02 18.57; H218 -0.32 4.61 17.65; H219 2.43 5.74 17.01; H220 1.76 6.09 18.58; H221 -0.47 7.01 18.75; H222 -1.24 6.33 17.30; H223 -1.05 8.07 17.45; H224 1.51 8.15 18.69; H225 2.50 8.26 17.23; H226 0.95 9.15 17.34"}, {"state": "Hdmae", "formula": "C₄H₁₁NO", "bonded_neighbours_Å": {"H1": "O2 0.97"}, "bader_charges_e": {"H1": 0.57, "O2": -1.14, "N5": -1.05}}, {"state": "HF", "formula": "HF", "bonded_neighbours_Å": {"H1": "F2 0.92"}, "bader_charges_e": {"H1": 0.72, "F2": -0.72}}, {"state": "the surface without its Al atom and 3 F", "formula": "Al₄₈F₁₄₄", "bonded_neighbours_Å": {"F180": "Al35 1.66", "F192": "Al45 1.66", "Al45": "F192 1.66, F173 1.84, F169 1.84, F182 1.85, F174 1.86, F168 1.90", "Al34": "F150 1.73, F173 1.76, F149 1.76, F148 1.76, F152 1.76", "Al47": "F146 1.73, F65 1.75, F169 1.76, F145 1.76, F175 1.76", "F182": "Al16 1.76, Al45 1.85", "Al16": "F101 1.73, F102 1.75, F100 1.76, F182 1.76, F103 1.76"}, "gap_eV": {"r²SCAN+rVV10": 6.76, "HSE06-D3(BJ)": 8.2}, "dipole_e_Å": 0.0, "positions_Å": "Al16 -2.95 3.88 14.53; Al34 3.98 3.88 14.53; Al45 0.55 3.86 14.92; Al47 0.38 0.41 14.53; F180 3.59 0.81 16.50; F182 -1.21 4.09 14.41; F192 0.24 4.27 16.49"}, {"state": "AlF(dmae)₂", "formula": "AlC₈H₂₀N₂O₂F", "bonded_neighbours_Å": {"Al1": "F2 1.70, O19 1.76, O3 1.76, N6 2.09, N22 2.09"}, "bader_charges_e": {"Al1": 2.57, "F2": -0.9, "O3": -1.38, "N6": -1.16, "O19": -1.38, "N22": -1.16}, "homo_lumo_gap_eV": {"r²SCAN+rVV10": 5.45, "HSE06-D3(BJ)": 5.98}, "positions_Å": "Al1 8.66 9.01 9.97; F2 10.30 9.07 9.57; O3 8.09 7.49 10.65; C4 8.35 7.24 12.00; C5 9.34 8.27 12.53; N6 8.98 9.58 11.95; C7 7.75 10.10 12.57; C8 10.07 10.56 12.12; H9 8.77 6.23 12.14; H10 7.42 7.27 12.59; H11 10.34 8.03 12.16; H12 9.37 8.31 13.63; H13 6.93 9.41 12.40; H14 7.50 11.05 12.09; H15 7.89 10.24 13.65; H16 10.25 10.76 13.18; H17 10.97 10.17 11.65; H18 9.78 11.49 11.62; O19 7.75 10.49 9.66; C20 7.34 10.74 8.35; C21 8.04 9.76 7.40; N22 8.06 8.44 8.06; C23 6.71 7.84 8.08; C24 9.00 7.52 7.40; H25 7.59 11.77 8.04; H26 6.25 10.65 8.26; H27 9.08 10.06 7.27; H28 7.55 9.71 6.42; H29 6.03 8.49 8.62; H30 6.77 6.89 8.61; H31 6.34 7.69 7.06; H32 8.68 7.32 6.37; H33 9.99 7.97 7.40; H34 9.03 6.59 7.96"}, {"state": "AlF₃", "formula": "AlF₃", "bonded_neighbours_Å": {"Al1": "F4 1.63, F3 1.63, F2 1.63"}, "bader_charges_e": {"Al1": 2.6, "F4": -0.87}}]}, "run_times": ["r²SCAN+rVV10 relaxation in our DFT code, with the learned potential PET-MAD choosing the steps, 16 runs (192 to 226 atoms): 95 to 353 s each on 16 vCPUs (AMD EPYC, AMD EPYC 9755, Intel Xeon).", "r²SCAN+rVV10 single point in our DFT code, with a search for lower electronic states, 21 runs (192 to 226 atoms): 101 to 841 s each on 16 vCPUs (AMD EPYC, AMD EPYC 9755, Intel Xeon, Intel Xeon 6975P-C).", "search for low forms with the learned potential PET-MAD and D3(BJ), 7 runs (192 to 226 atoms): 3,469 to 8,300 s each on 16 vCPUs (AMD EPYC).", "search for low forms with the learned potential PET-MAD and D3(BJ) (196 atoms): 4,768 s on 32 vCPUs (AMD EPYC).", "rev-vdW-DF2 single point in our DFT code, with a search for lower electronic states, 5 runs (192 to 226 atoms): 75 to 232 s each on 16 vCPUs (AMD EPYC, AMD EPYC 9755).", "RPBE single point in our DFT code, with a search for lower electronic states, 5 runs (192 to 226 atoms): 63 to 149 s each on 16 vCPUs (AMD EPYC, AMD EPYC 9755, Intel Xeon).", "HSE06-D3(BJ) single point in our DFT code, with a search for lower electronic states (196 atoms): 17 s on one H200.", "ωB97M-V single point in our DFT code, with a search for lower electronic states (196 atoms): 52 s on one H200.", "HSE06-D3(BJ) single point in our DFT code, with a search for lower electronic states, 2 runs (211 to 226 atoms): 22 to 23 s each on one H100.", "ωB97M-V single point in our DFT code, with a search for lower electronic states, 2 runs (211 to 226 atoms): 57 to 61 s each on one H100.", "search for a molecule's low forms with the learned potential OrbMol-v2, 4 runs (2 to 34 atoms): 16 to 95 s each on 8 vCPUs (AMD EPYC, Intel Xeon).", "r²SCAN+rVV10 relaxation of a molecule in our DFT code, with the learned potential OrbMol-v2 choosing the steps, 4 runs (2 to 34 atoms): 12 to 84 s each on 16 vCPUs (AMD EPYC).", "r²SCAN+rVV10 single point of a molecule in our DFT code, with a search for lower electronic states, 6 runs (2 to 17 atoms): 27 to 111 s each on 8 vCPUs (AMD EPYC, Intel Xeon).", "rev-vdW-DF2 single point of a molecule in our DFT code, with a search for lower electronic states, 3 runs (2 to 17 atoms): 18 to 31 s each on 8 vCPUs (AMD EPYC).", "RPBE single point of a molecule in our DFT code, with a search for lower electronic states, 3 runs (2 to 17 atoms): 9 to 18 s each on 8 vCPUs (AMD EPYC).", "HSE06-D3(BJ) single point of a molecule in our DFT code, with a search for lower electronic states (17 atoms): 17 s on one H200.", "ωB97M-V single point of a molecule in our DFT code, with a search for lower electronic states (17 atoms): 19 s on one H200.", "HSE06-D3(BJ) single point of a molecule in our DFT code, with a search for lower electronic states, 2 runs (2 to 4 atoms): 19 to 20 s each on 8 vCPUs (AMD EPYC).", "ωB97M-V single point of a molecule in our DFT code, with a search for lower electronic states, 2 runs (2 to 4 atoms): 63 to 66 s each on 8 vCPUs (AMD EPYC).", "HSE06-D3(BJ) single point in our DFT code, with a search for lower electronic states, 2 runs (192 atoms): 418 to 428 s each on 16 vCPUs (AMD EPYC).", "ωB97M-V single point in our DFT code, with a search for lower electronic states, 2 runs (192 atoms): 1,727 to 2,219 s each on 16 vCPUs (AMD EPYC).", "r²SCAN+rVV10 single point of a molecule in our DFT code, with a search for lower electronic states, 2 runs (34 atoms): 84 to 112 s each on 16 vCPUs (AMD EPYC, Intel Xeon).", "rev-vdW-DF2 single point of a molecule in our DFT code, with a search for lower electronic states (34 atoms): 72 s on 16 vCPUs (AMD EPYC).", "RPBE single point of a molecule in our DFT code, with a search for lower electronic states (34 atoms): 18 s on 16 vCPUs (AMD EPYC).", "HSE06-D3(BJ) single point of a molecule in our DFT code, with a search for lower electronic states (34 atoms): 14 s on one H100.", "ωB97M-V single point of a molecule in our DFT code, with a search for lower electronic states (34 atoms): 21 s on one H100.", "r²SCAN+rVV10 single point of the bulk crystal in our DFT code, with a search for lower electronic states (8 atoms): 4 s on 16 vCPUs (AMD EPYC).", "rev-vdW-DF2 single point of the bulk crystal in our DFT code, with a search for lower electronic states (8 atoms): 4 s on 16 vCPUs (AMD EPYC).", "RPBE single point of the bulk crystal in our DFT code, with a search for lower electronic states (8 atoms): 3 s on 16 vCPUs (AMD EPYC).", "HSE06-D3(BJ) single point of the bulk crystal in our DFT code, with a search for lower electronic states (8 atoms): 42 s on 16 vCPUs (AMD EPYC).", "ωB97M-V single point of the bulk crystal in our DFT code, with a search for lower electronic states (8 atoms): 23 s on one H200."]}